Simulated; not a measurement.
{"formula": "CrMn3Ga2C2", "space_group": "P3m1", "property": "magnetic moments under pressure", "method": {"name": "r²SCAN, from cells of slightly less and more volume with the shape and atoms relaxed, at 0 K", "program": "dft", "known_error": "In our tests of r²SCAN on three strongly magnetic metals, the net moment's fall with pressure was within 12% of the measured one in two of them, but three times too small in YFe₂, and in 29 crystals whose d ln m/d ln V was 1 or more, another meta-GGA found no magnetic order in half, and typically differed by a factor of two in the rest."}, "notes": ["r²SCAN can give V, Cr or Mn moments that are too large, or that the real metal lacks, and may then make it far too soft. In one test, on ten metals in which a third or more of the atoms were of those elements and had at least 1 μB, three bulk moduli were 24 to 43% below the measured ones, and the rest within 18%.", "The remaining notes are on the crystal's structure and ground state.", "r²SCAN puts the magnetic metals Cr, Fe and Co too low in energy beside many of their compounds, so one that has been made can seem unstable, most of all where that element is among its competing phases.", "r²SCAN can give a metal moments that are too large, or that the real one lacks, and can choose the wrong order."], "structure": {"cell": {"a": 2.904, "c": 12.531}, "sites": [["Cr", "1a", 0, 0, 0], ["Mn", "1a", 0, 0, 0.3288], ["Mn", "1b", "1/3", "2/3", 0.4989], ["Mn", "1b", "1/3", "2/3", 0.827], ["Ga", "1a", 0, 0, 0.6632], ["Ga", "1b", "1/3", "2/3", 0.1638], ["C", "1c", "2/3", "1/3", 0.4132], ["C", "1c", "2/3", "1/3", 0.9156]], "relaxed_in": "r²SCAN", "starting_structure": "a calculated one from the Open Quantum Materials Database"}, "values": {"log_moment_slope_with_log_volume": 1.15, "hydrostatic_bulk_modulus_GPa": 136}, "ground_state": {"method": "r²SCAN", "program": "dft", "energy_above_hull_meV_per_atom": 7, "magnetic_order": "antiferromagnetic"}, "notes_on_the_results": {"notes": ["With 2% less and more volume (steps of 0.02 in ln V), and the shape and atoms relaxed, in the same magnetic order, the pressure changes by +2.99 and −2.45 GPa, which is a bulk modulus of 136 GPa. Each 1% of volume changes a by 0.38% and c by 0.25%.", "The integral of the spin density's size, which is 1.44 μB per atom, changes by −2.19% when squeezed and by +2.43% when stretched, so d ln m/d ln V is 1.15."]}, "run_times": {"this_property": ["r²SCAN relaxation in a fixed cell, 7 runs (16 atoms, 578 k-points, spin-polarised): from 33 s (4 steps) to 51 s (3 steps) on 16 vCPUs, summing to 4.8 min."]}}